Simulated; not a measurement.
{"formula": "GeRuS", "space_group": "Pmn2_1", "property": "band gap under pressure", "method": {"name": "r²SCAN, from cells of slightly less and more volume with the shape and atoms relaxed, at 0 K", "program": "dft", "known_error": "In our tests of r²SCAN on nine mostly stiff crystals without moments, the gap's dE/d ln V was on average 1.0 eV from the measured one and its dE/dP 7 meV per GPa, though a soft crystal's error per GPa can be many times that."}, "caution": "Some of these results are doubtful; see the notes after them.", "values": {"gap_slope_with_pressure_meV_per_GPa": 6.1, "gap_slope_with_log_volume_eV": -0.92, "least_direct_gap_slope_with_log_volume_eV": -1.18, "hydrostatic_bulk_modulus_GPa": 151}, "structure": {"cell": {"a": 8.892, "b": 6.09, "c": 5.286}, "sites": [["Ge", "2a", 0, 0.1053, 0], ["Ge", "4b", 0.1599, 0.6051, 0.1683], ["Ru", "2a", 0, 0.7513, 0.811], ["Ru", "4b", 0.1678, 0.2412, 0.3454], ["S", "2a", 0, 0.3654, 0.657], ["S", "4b", 0.1737, 0.869, 0.5116]], "relaxed_in": "r²SCAN", "starting_structure": "a calculated one from the Alexandria database"}, "ground_state": {"method": "r²SCAN", "program": "dft", "energy_above_hull_meV_per_atom": 0, "band_gap_eV": 0.76, "magnetic_order": "none"}, "notes_on_the_results": {"notes": ["With 2% less and more volume (steps of 0.02 in ln V), and the shape and atoms relaxed, the pressure changes by +3.17 and −2.87 GPa, which is a bulk modulus of 151 GPa. Each 1% of volume changes a by 0.43%, b by 0.31% and c by 0.25%.", "The r²SCAN gap changes by +18 meV when squeezed and by −19 meV when stretched, so dE/d ln V is −0.92 eV and dE/dP is 6.1 meV per GPa.", "The least direct gap changes by +23 meV when squeezed and by −25 meV when stretched, so its dE/d ln V is −1.18 eV and its dE/dP is 7.8 meV per GPa.", "A slope of under 1 eV in the volume is within the method's error, so even its sign is unsure.", "The remaining notes are on the crystal's structure and ground state.", "At its size, the gap in r²SCAN is typically 20 to 40% too narrow, by our tests, and can be under half the real one."]}, "run_times": {"this_property": ["r²SCAN relaxation in a fixed cell, 6 runs (18 atoms, 144 k-points): from 15 s (1 step) to 34 s (5 steps) on 16 vCPUs, summing to 2.7 min.", "r²SCAN single point with band energies, 3 runs (18 atoms, 90 k-points): from 16 s to 18 s (both of those: bands at 48 k-points) on 16 vCPUs (AMD EPYC), summing to 51 s.", "Together these used 57 vCPU-minutes."]}}